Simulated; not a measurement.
{"material": "amorphous SiO₂/largely crystalline HfO₂ with an oxide layer of 75% P and 25% Ga", "family": "dipole layers between amorphous silica and largely crystalline hafnia", "design": {"dopant": "P", "codopant": "Ga", "share": 25}, "added_cations_1e14_per_cm2": {"Ga": 1.81, "P": 5.44}, "method": "Learned potentials made this structure. NEP89 quenched the two films, and PET-MAD relaxed them, and then, with every mass set to 25 u, melted the middle of the stack at 5000 K, held it at 3200 K for 4.5 ps, cooled it to 1400 K in 9 ps and then to 100 K, and relaxed it. r²SCAN at 500 eV (PAW, Γ point, dipole correction) then relaxed it for up to 12 steps, towards 0.12 eV/Å. Atoms tagged 0 stayed where the potentials put them, and those tagged 2 moved as one body. The undoped stacks' and crystalline oxides' values were calculated beforehand in the DFT code, with the same PAW files. A threshold shift is the vacuum step of a blank, which is the same stack with a layer of HfO₂, less this stack's. In trials with P alone, no chain of bonds joined the silica to the hafnia in 3 of 16 cells. The shift of such a cell is that of two separate faces with the oxide between them, and not of a bonded gate stack.", "check_against_measurements": "This method missed its check: for six elements, differences between mean shifts were 0.32 V off, where 0.25 was allowed and predicting no change gives 0.44. That supports a large change's direction, and not its size. The other quantities are unchecked. No measured shift was compared for Ga. No measured shift was compared for P.", "limits": "There is no silicon channel, gate metal or fixed charge, and the layer was put at the interface by hand. The potentials have no explicit long-range electrostatics. PET-MAD's energies favour large dipoles more than r²SCAN's do, so it probably exaggerates differences between layers. The slab's free faces can set its gap. The melt's height is fixed by an assumed volume for each oxide, which the added thickness mostly repeats.", "note": "This is one small glass. Its step scatters from glass to glass by 0.6 to 1.2 V, depending on the layer, so only the mean of many is a prediction. A state's shares are as the DFT code divides it among the atoms, and another division would give other shares.", "zero_of_the_shifts": "The blank only adds HfO₂ to HfO₂, which should shift nothing, yet its vacuum step lies 0.26 ± 0.05 V from that of the stack with no layer, for an unknown cause. So the zero of these shifts is unsure by about that much, and those from the blank were mostly more negative than the measured ones.", "threshold_shift_of_all_cells_V": {"mean": -0.287, "standard_error": 0.1, "cells": 124, "mean_from_the_stack_with_no_layer": -0.021}, "r2SCAN": {"vacuum_step_hafnia_less_silica_eV": -0.915, "slab_gap_eV": 4.074, "highest_filled_state_shares": {"Si": 0.0, "O": 0.94, "Hf": 0.0, "P": 0.05, "Ga": 0.0}, "lowest_empty_state_shares": {"Si": 0.0, "O": 0.4, "Hf": 0.6, "P": 0.0, "Ga": 0.0}, "threshold_shift_V": -1.227, "largest_force_left_eV_per_angstrom": 0.115, "dopants": {"Ga": {"effective_coordination_number": 3.98, "oxygen_bond_angstrom": 1.819, "share_of_its_oxygens_on_Si": 0.38, "share_of_its_oxygens_on_Hf": 0.12}, "P": {"effective_coordination_number": 3.91, "oxygen_bond_angstrom": 1.536, "share_of_its_oxygens_on_Si": 0.27, "share_of_its_oxygens_on_Hf": 0.36}}, "Si_O_Si_bridges": 42, "oxygens_on_one_Si": 12, "O_O_bonds": 0}, "structure_from_the_learned_potentials": {"cell_angstrom": [10.5, 10.5, 30.0], "elements": "Si Si O O O Si O Si Si O O Si O O Si O O O O O O Si O O Si Si Si Si O O O Si O O O O Si O Si O O O O O Si O O O Si O O Si O Si O O Si O O O Si O Si O O O O O Si O Si O Hf O Hf O O O O O O O O O Hf Hf Hf Hf O O O O O O O Hf Hf Hf O O O O O Hf Hf O O O O Hf O Hf O O O Hf O Hf Hf O Hf O O Hf O O O O Hf Hf Hf O Hf O O O O O Hf O Hf O O O O O P P P O O O P O O O P O O O O P O O O Ga O O O Ga", "tags": "11010011101110000100101101000010011000100000001101111100010111110011101111111111112121212122211211222122222122221212212212121221212111212111122211111111111111111111111111", "positions_angstrom": [[9.796, 3.642, 15.257], [5.656, 7.472, 9.507], [6.332, 1.3, 5.213], [2.781, 2.489, 10.104], [5.314, 8.679, 8.42], [4.929, 1.329, 6.066], [4.424, 1.8, 11.901], [7.947, 3.499, 10.572], [1.14, 10.078, 12.024], [9.841, 3.925, 6.94], [6.535, 3.27, 11.382], [8.848, 0.841, 11.74], [0.782, 3.704, 11.508], [1.359, 10.039, 5.459], [8.41, 9.022, 7.407], [3.289, 8.158, 5.64], [5.456, 6.79, 6.436], [8.777, 4.64, 11.38], [3.045, 9.826, 7.652], [9.927, 9.384, 6.978], [4.406, 6.568, 10.025], [8.284, 3.799, 7.401], [2.379, 0.17, 11.279], [1.32, 10.268, 13.592], [10.483, 0.13, 6.104], [7.581, 5.18, 16.38], [7.74, 1.018, 5.987], [6.879, 6.454, 7.13], [4.402, 2.863, 6.146], [0.426, 1.409, 6.974], [9.068, 7.871, 11.262], [3.821, 6.833, 6.419], [3.861, 0.31, 5.376], [4.71, 4.177, 13.088], [9.48, 0.2, 20.901], [8.003, 7.577, 6.802], [0.567, 2.962, 7.366], [3.082, 6.84, 7.897], [10.148, 4.607, 12.222], [7.867, 2.301, 6.974], [8.279, 9.181, 8.999], [9.19, 0.723, 5.233], [6.716, 6.516, 8.75], [3.444, 5.372, 5.792], [4.472, 10.071, 8.426], [1.948, 3.514, 6.792], [8.638, 1.163, 13.291], [4.376, 0.199, 9.882], [2.856, 9.693, 6.022], [9.155, 4.894, 16.061], [8.706, 2.085, 10.742], [3.366, 5.754, 9.067], [6.495, 8.094, 10.73], [8.496, 0.958, 14.898], [8.104, 3.951, 8.993], [0.556, 2.949, 8.984], [3.469, 4.04, 6.742], [7.512, 6.851, 16.407], [7.447, 10.14, 6.769], [6.498, 9.004, 17.271], [5.419, 2.872, 12.541], [10.314, 0.254, 11.449], [1.569, 3.558, 10.096], [9.942, 8.196, 13.647], [3.98, 4.497, 8.247], [5.157, 0.792, 7.6], [2.101, 5.096, 9.829], [7.776, 10.207, 11.352], [3.491, 1.198, 10.778], [7.414, 4.981, 6.706], [7.912, 8.84, 10.546], [6.613, 4.816, 15.18], [7.414, 6.578, 20.747], [2.308, 4.314, 18.102], [5.705, 9.163, 19.202], [4.531, 2.699, 19.056], [7.548, 2.321, 19.173], [7.157, 7.322, 18.842], [0.297, 2.488, 18.791], [4.147, 4.226, 16.355], [5.872, 8.001, 21.054], [2.373, 8.035, 21.14], [2.351, 9.608, 24.779], [7.643, 9.83, 19.54], [2.349, 2.924, 23.253], [0.759, 6.476, 20.622], [5.848, 8.172, 23.259], [9.596, 9.19, 19.499], [4.099, 6.769, 22.773], [5.914, 2.666, 21.188], [9.35, 9.604, 24.784], [7.599, 9.291, 22.966], [2.348, 1.547, 24.726], [9.276, 7.719, 20.99], [2.163, 10.143, 16.221], [4.101, 0.258, 24.351], [0.656, 9.318, 15.112], [7.515, 1.057, 20.677], [2.35, 6.798, 24.729], [0.599, 9.291, 22.963], [0.602, 6.77, 22.772], [9.558, 10.421, 15.497], [0.599, 4.041, 22.961], [5.849, 2.924, 23.253], [7.6, 0.257, 24.352], [2.347, 4.356, 24.78], [7.598, 6.771, 22.773], [5.519, 0.242, 20.405], [4.098, 1.52, 22.77], [7.6, 5.507, 24.352], [0.602, 1.519, 22.768], [9.35, 2.923, 23.253], [5.651, 5.419, 20.808], [5.851, 4.352, 24.782], [2.563, 0.235, 20.573], [4.099, 5.508, 24.354], [7.601, 1.519, 22.769], [6.032, 3.892, 19.425], [0.6, 5.507, 24.351], [9.35, 6.794, 24.726], [0.68, 1.406, 20.558], [4.1, 4.042, 22.965], [2.421, 5.465, 20.662], [9.35, 8.173, 23.257], [0.658, 10.376, 19.018], [4.103, 9.294, 22.962], [9.35, 1.543, 24.722], [10.25, 5.313, 19.45], [2.351, 8.174, 23.256], [4.035, 1.7, 20.644], [0.6, 0.258, 24.349], [4.03, 7.983, 19.183], [4.019, 6.547, 20.63], [9.503, 2.734, 21.047], [5.849, 9.602, 24.787], [0.767, 7.883, 19.173], [9.35, 4.354, 24.78], [2.272, 2.655, 21.145], [9.176, 3.699, 19.27], [4.567, 0.72, 15.778], [2.343, 9.166, 19.393], [5.851, 1.542, 24.721], [7.6, 4.042, 22.963], [5.847, 6.793, 24.728], [6.99, 0.41, 15.282], [0.136, 6.191, 12.252], [3.201, 7.255, 15.624], [3.372, 0.415, 16.765], [5.617, 0.574, 14.536], [0.722, 3.227, 15.815], [2.861, 1.779, 17.15], [7.874, 4.736, 20.374], [10.243, 7.676, 12.265], [2.92, 6.356, 16.959], [0.969, 8.446, 11.684], [1.735, 7.615, 15.255], [7.579, 7.957, 17.455], [7.345, 4.516, 17.839], [9.925, 4.057, 13.695], [5.221, 10.042, 13.596], [8.722, 2.438, 15.493], [3.507, 5.003, 17.498], [3.712, 6.288, 14.549], [5.837, 2.03, 13.938], [3.887, 10.217, 18.053], [1.444, 2.87, 17.41], [4.532, 5.358, 18.594], [4.102, 8.349, 15.987], [9.001, 8.484, 17.59], [4.861, 4.875, 14.738]]}, "structure_after_r2SCAN": {"cell_angstrom": [10.5, 10.5, 30.0], "elements": "Si Si O O O Si O Si Si O O Si O O Si O O O O O O Si O O Si Si Si Si O O O Si O O O O Si O Si O O O O O Si O O O Si O O Si O Si O O Si O O O Si O Si O O O O O Si O Si O Hf O Hf O O O O O O O O O Hf Hf Hf Hf O O O O O O O Hf Hf Hf O O O O O Hf Hf O O O O Hf O Hf O O O Hf O Hf Hf O Hf O O Hf O O O O Hf Hf Hf O Hf O O O O O Hf O Hf O O O O O P P P O O O P O O O P O O O O P O O O Ga O O O Ga", "tags": "11010011101110000100101101000010011000100000001101111100010111110011101111111111112121212122211211222122222122221212212212121221212111212111122211111111111111111111111111", "positions_angstrom": [[9.937, 3.841, 15.23], [5.679, 7.486, 9.521], [6.332, 1.3, 5.213], [2.822, 2.56, 10.055], [5.314, 8.679, 8.42], [4.929, 1.329, 6.066], [4.449, 1.958, 11.877], [7.982, 3.58, 10.571], [1.184, 10.186, 11.955], [9.841, 3.925, 6.94], [6.547, 3.42, 11.319], [8.896, 0.908, 11.723], [0.811, 3.763, 11.49], [1.359, 10.039, 5.459], [8.41, 9.022, 7.407], [3.289, 8.158, 5.64], [5.456, 6.79, 6.436], [8.834, 4.734, 11.336], [3.045, 9.826, 7.652], [9.927, 9.384, 6.978], [4.425, 6.573, 10.024], [8.284, 3.799, 7.401], [2.428, 0.267, 11.214], [1.371, 10.447, 13.511], [10.483, 0.13, 6.104], [7.796, 5.522, 16.309], [7.74, 1.018, 5.987], [6.879, 6.454, 7.13], [4.402, 2.863, 6.146], [0.426, 1.409, 6.974], [9.114, 7.964, 11.294], [3.821, 6.833, 6.419], [3.861, 0.31, 5.376], [4.797, 4.358, 13.073], [9.675, 0.655, 20.854], [8.003, 7.577, 6.802], [0.567, 2.962, 7.366], [3.082, 6.84, 7.897], [10.203, 4.718, 12.181], [7.867, 2.301, 6.974], [8.279, 9.181, 8.999], [9.19, 0.723, 5.233], [6.716, 6.516, 8.75], [3.444, 5.372, 5.792], [4.472, 10.071, 8.426], [1.948, 3.514, 6.792], [8.778, 1.266, 13.271], [4.427, 0.255, 9.869], [2.856, 9.693, 6.022], [9.358, 5.117, 16.05], [8.718, 2.165, 10.759], [3.381, 5.765, 9.066], [6.528, 8.119, 10.733], [8.645, 1.146, 14.886], [8.104, 3.951, 8.993], [0.556, 2.949, 8.984], [3.469, 4.04, 6.742], [7.784, 7.194, 16.36], [7.447, 10.14, 6.769], [6.731, 9.343, 17.203], [5.462, 3.04, 12.495], [10.346, 0.318, 11.361], [1.577, 3.59, 10.073], [10.077, 8.309, 13.65], [3.98, 4.497, 8.247], [5.157, 0.792, 7.6], [2.084, 5.131, 9.786], [7.813, 10.276, 11.346], [3.557, 1.291, 10.75], [7.414, 4.981, 6.706], [7.937, 8.891, 10.565], [6.869, 5.165, 15.07], [7.629, 6.99, 20.713], [2.502, 4.751, 17.935], [5.939, 9.572, 19.144], [4.72, 3.118, 18.994], [7.766, 2.743, 19.129], [7.365, 7.697, 18.799], [0.52, 2.943, 18.743], [4.412, 4.601, 16.28], [6.1, 8.44, 21.0], [2.58, 8.493, 21.095], [2.56, 10.065, 24.731], [7.857, 10.279, 19.464], [2.558, 3.38, 23.205], [0.964, 6.94, 20.57], [6.057, 8.629, 23.211], [9.802, 9.641, 19.457], [4.308, 7.226, 22.725], [6.116, 3.103, 21.133], [9.559, 10.061, 24.736], [7.808, 9.748, 22.918], [2.557, 2.004, 24.678], [9.481, 8.176, 20.943], [2.286, 10.476, 16.164], [4.31, 0.715, 24.303], [0.815, 9.536, 15.079], [7.704, 1.492, 20.624], [2.558, 7.255, 24.68], [0.808, 9.748, 22.915], [0.811, 7.227, 22.724], [9.699, 10.606, 15.486], [0.808, 4.498, 22.912], [6.058, 3.381, 23.205], [7.809, 0.714, 24.304], [2.556, 4.813, 24.732], [7.806, 7.228, 22.725], [5.717, 0.668, 20.32], [4.307, 1.977, 22.721], [7.809, 5.964, 24.304], [0.811, 1.976, 22.72], [9.558, 3.38, 23.205], [5.85, 5.86, 20.759], [6.06, 4.809, 24.734], [2.777, 0.686, 20.505], [4.308, 5.964, 24.306], [7.81, 1.976, 22.721], [6.22, 4.324, 19.365], [0.809, 5.964, 24.303], [9.559, 7.251, 24.678], [0.889, 1.862, 20.512], [4.309, 4.499, 22.917], [2.622, 5.926, 20.572], [9.558, 8.63, 23.209], [0.86, 10.826, 18.986], [4.311, 9.751, 22.914], [9.558, 2.0, 24.674], [10.416, 5.779, 19.441], [2.559, 8.631, 23.208], [4.244, 2.136, 20.598], [0.809, 0.715, 24.301], [4.248, 8.416, 19.145], [4.225, 6.993, 20.591], [9.727, 3.203, 20.999], [6.058, 10.058, 24.739], [0.99, 8.33, 19.113], [9.559, 4.811, 24.732], [2.482, 3.102, 21.094], [9.382, 4.137, 19.229], [4.681, 1.029, 15.635], [2.557, 9.611, 19.341], [6.059, 1.999, 24.672], [7.809, 4.499, 22.915], [6.056, 7.25, 24.68], [7.122, 0.648, 15.255], [0.21, 6.298, 12.204], [3.5, 7.64, 15.479], [3.519, 0.752, 16.663], [5.777, 0.786, 14.466], [0.888, 3.454, 15.737], [3.048, 2.135, 17.028], [8.052, 5.149, 20.313], [10.323, 7.785, 12.262], [3.245, 6.777, 16.832], [1.034, 8.55, 11.638], [2.021, 7.92, 15.087], [7.81, 8.302, 17.415], [7.504, 4.917, 17.776], [9.977, 4.218, 13.662], [5.42, 10.244, 13.525], [8.874, 2.631, 15.469], [3.753, 5.403, 17.392], [4.084, 6.687, 14.433], [6.009, 2.224, 13.838], [4.066, 10.594, 17.952], [1.66, 3.251, 17.337], [4.737, 5.761, 18.52], [4.326, 8.796, 15.831], [9.231, 8.824, 17.573], [5.112, 5.188, 14.64]]}, "run_times": ["melt and quench of 2 cells with the learned potential PET-MAD, 64 runs (170 atoms): 2,056 to 5,456 s each on 4 vCPUs (AMD EPYC, Intel Xeon).", "r²SCAN relaxation, 127 runs (170 atoms): 117 to 1,226 s each on 16 vCPUs (AMD EPYC, Intel Xeon).", "HSE06 single point, 4 runs (170 atoms): 515 to 1,251 s each on 16 vCPUs (AMD EPYC, Intel Xeon)."]}